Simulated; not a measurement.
{"material": "amorphous Fe₆₆Zr₁₈B₁₆", "nominal_atomic_percent": {"B": 16.0, "Fe": 66.0, "Zr": 18.0}, "how_its_cells_were_made": "The learned potential PET-OMat-S 1.0 cooled 4 melts of about 100 atoms (starting temperature 3100 to 3300 K) at 85 to 90 K/ps, with its pressure corrected to DFT's, to 45% of their starting temperature, and then to 300 K in a few ps. VASP, in r²SCAN at one k-point, with collinear spin from a ferromagnetic start, then relaxed each glass's atoms and volume at 0 K. So fast a quench leaves more disorder than a real glass has, and the composition may really crystallise or unmix.", "cell": "Number 4 of 4. One cell's values scatter about the glass's.", "atoms_in_the_cell": {"B": 16, "Fe": 66, "Zr": 18}, "structure": {"method": "A learned potential's quench, relaxed in r²SCAN by VASP.", "cubic_cell_side_angstrom": 10.858, "positions_angstrom": {"B": [[5.94, 10.8, 8.01], [3.95, 5.06, 6.48], [8.87, 7.14, 8.14], [1.97, 6.47, 3.83], [2.05, 4.86, 3.08], [4.8, 6.95, 9.12], [8.18, 2.01, 0.08], [10.43, 8.97, 1.11], [1.59, 7.9, 9.71], [9.42, 10.79, 4.32], [4.42, 5.0, 1.63], [6.77, 6.44, 3.58], [5.45, 9.03, 2.17], [9.46, 7.36, 1.55], [2.48, 10.72, 1.06], [3.09, 3.05, 8.97]], "Fe": [[2.39, 4.42, 5.06], [9.02, 6.88, 3.51], [3.97, 0.18, 7.71], [3.52, 3.44, 2.61], [0.14, 5.41, 3.57], [10.6, 4.03, 5.53], [10.17, 2.12, 7.13], [1.95, 1.88, 1.49], [3.38, 3.77, 0.16], [7.9, 1.32, 3.81], [3.93, 5.77, 3.57], [10.64, 4.63, 10.11], [10.08, 1.81, 4.6], [5.92, 4.53, 2.88], [3.26, 1.28, 10.29], [3.47, 7.61, 10.58], [9.09, 6.62, 10.17], [5.06, 7.02, 1.99], [0.2, 10.61, 5.95], [0.76, 0.34, 10.7], [7.68, 3.14, 1.9], [4.2, 1.06, 1.63], [9.12, 9.75, 2.51], [9.77, 8.83, 4.66], [1.13, 9.15, 7.92], [2.6, 6.22, 1.59], [9.78, 5.16, 1.55], [0.15, 6.8, 8.61], [5.32, 10.47, 3.66], [8.61, 0.06, 6.31], [1.16, 4.34, 1.27], [0.33, 7.71, 2.8], [1.31, 2.2, 5.65], [8.44, 8.71, 0.41], [6.89, 6.46, 8.99], [4.83, 8.96, 8.67], [4.96, 5.73, 10.73], [1.05, 3.04, 3.43], [4.23, 9.7, 0.7], [5.06, 6.96, 7.07], [3.2, 6.78, 5.59], [10.01, 10.84, 8.4], [1.59, 8.92, 0.76], [2.1, 5.64, 10.0], [8.2, 2.57, 6.07], [4.8, 3.58, 4.89], [5.42, 0.1, 10.0], [5.88, 9.38, 6.41], [9.81, 8.72, 7.14], [7.24, 8.28, 2.6], [7.48, 9.8, 4.5], [3.57, 2.95, 6.83], [2.69, 9.83, 9.62], [8.37, 4.02, 10.4], [0.41, 6.86, 0.4], [5.65, 5.74, 5.12], [10.49, 8.89, 9.81], [4.89, 2.05, 8.6], [10.05, 2.23, 9.59], [6.01, 8.19, 0.01], [1.36, 2.86, 10.18], [9.26, 0.07, 10.78], [2.74, 7.18, 8.03], [5.36, 8.07, 4.38], [5.76, 2.13, 3.16], [4.08, 4.93, 8.69]], "Zr": [[3.07, 8.65, 2.95], [1.6, 1.17, 8.04], [7.67, 9.26, 8.79], [7.69, 7.28, 5.98], [0.51, 6.98, 5.77], [6.17, 4.2, 7.3], [9.16, 4.72, 7.83], [10.08, 2.3, 1.54], [0.68, 10.68, 2.95], [7.66, 1.61, 8.61], [3.14, 9.35, 6.05], [6.96, 0.18, 1.4], [5.86, 3.0, 0.12], [3.21, 1.29, 4.28], [7.37, 5.94, 1.18], [5.88, 1.25, 5.9], [8.22, 4.37, 4.18], [1.43, 4.46, 7.66]]}}, "density": {"method": "The volume that VASP's r²SCAN gave after the learned potential's quench.", "known_error": "Against 31 measured amorphous metals it was 3% high on average, and its root-mean-square error in a change was 9%.", "g_per_cm3": 7.14}}